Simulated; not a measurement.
{"formula": "Nb3SI6Br", "space_group": "P3m1", "property": "relaxed structure and formation energy", "method": {"name": "r²SCAN+rVV10", "program": "our DFT code", "known_error": "On layered crystals in our tests, it missed measured formation enthalpies by 0.08 eV per atom and volumes by 1.9% on average. Its competing phases and elements may have used any of our builds. Put on one zero, their energies agreed within 0.13 meV per atom in nine of ten, but about one magnetic run in fifty ended in another state."}, "notes": ["A learned potential took the relaxation's first steps, and DFT finished it. No distortion of lower symmetry was looked for, except any that an order of spins or orbitals brings, so the crystal may be unstable against one.", "The values with spin–orbit coupling rest on a further run, with no atom moved. All the others leave it out. In our tests on six compounds, our DFT code and VASP differed by 0.01 eV per atom on average in the coupling's effect on the formation energy.", "The hull is built from a list of measured and predicted phases of these elements, in the same method. Most of those were relaxed by a learned potential and then loosely by DFT, which in a few left the potential's cell as it was.", "In our tests the cohesive energies of 22 transition metals missed by 0.4 eV per atom on average, and a compound carries its elements' errors in proportion.", "A label such as I1 counts that element's sites, in the structure's order.", "Our list of phases has no other structure of this formula, so none was compared."], "caution": "Some of these results are doubtful; see the notes after them.", "structure": {"cell": {"a": 7.52, "c": 6.791}, "sites": [["Nb", "3d", 0.1311, 0.8689, 0], ["S", "1a", 0, 0, 0.2489], ["I", "3d", 0.5023, 0.4977, 0.2333], ["I", "3d", 0.8304, 0.1696, 0.7256], ["Br", "1b", "1/3", "2/3", 0.8113]], "relaxed_in": "r²SCAN+rVV10", "before_relaxation": {"source": "a calculated one, made by putting other elements into a structure from the Materials Project or the Crystallography Open Database and relaxing it with the learned potential PET-OMat", "space_group": "P3m1", "cell": {"a": 7.582, "c": 7.352}, "sites": [["Nb", "3d", 0.1319, 0.8681, 0], ["S", "1a", 0, 0, 0.229], ["I", "3d", 0.5029, 0.4971, 0.2163], ["I", "3d", 0.8329, 0.1671, 0.7421], ["Br", "1b", "1/3", "2/3", 0.8262]]}}, "values": {"formation_energy_eV_per_atom": -0.816, "energy_above_hull_meV_per_atom": 18, "cohesive_energy_eV_per_atom": 3.87, "band_gap_eV": 0.66, "gap_is_direct": true, "least_direct_gap_eV": 0.66, "density_g_per_cm3": 5.75, "volume_Å3_per_atom": 30.24, "magnetic_order": "none", "formation_energy_with_spin_orbit_eV_per_atom": -0.805, "band_gap_with_spin_orbit_eV": 0.59, "least_direct_gap_with_spin_orbit_eV": 0.59, "dimensions_of_bonding": 2, "is_polar": true, "nearest_neighbours_Å": {"Nb–S": 2.4, "Nb–I": 2.74, "Nb–Br": 2.93}, "neighbours": {"Nb": "1 S at 2.40 Å, 4 I (2 at 2.74 and 2 at 2.91 Å), 1 Br at 2.93 Å and 2 Nb at 2.96 Å [NbSI₄Br octahedron, angles 76 to 109°]", "S": "3 Nb at 2.40 Å", "I1": "2 Nb at 2.91 Å (103° apart)", "I2": "2 Nb at 2.74 Å (65° apart)", "Br": "3 Nb at 2.93 Å"}, "lowest_mixture_of_other_formulas": [{"formula": "Nb3SI7", "space_group": "P6_3mc", "share_of_atoms": 0.857, "formation_energy_eV_per_atom": -0.774, "structure_is_by_analogy": true}, {"formula": "Nb3SBr7", "space_group": "P3m1", "share_of_atoms": 0.143, "formation_energy_eV_per_atom": -1.196, "structure_is_from": "the Materials Project"}], "energy_above_that_mixture_meV_per_atom": 18}, "notes_on_the_results": {"notes": ["With a gap as narrow as this crystal's, r²SCAN+rVV10 can put the wrong valley lowest, as it does in Ge.", "Through its 1 S, 4 I and 1 Br, Nb shares edges with 4 Nb.", "The strongest bonds, judged by their lengths, form layers, and the shortest contact between those is S–I at 3.92 Å.", "The formation energy is relative to bcc Nb, orthorhombic S₈, solid I₂ and solid Br₂.", "No lower state came from starting with parallel or opposed spins.", "The band gap is direct, at Γ.", "At its size, the gap in r²SCAN+rVV10 is typically 20 to 40% too narrow, by our tests, and can be under half the real one."]}, "run_times": {"relaxation_and_ground_state": ["The learned potential PET-MAD, first guess at the structure, which DFT may not use (11 atoms): 7 s on 4 vCPUs (AMD EPYC).", "Our DFT code, r²SCAN+rVV10 single point, 5 runs (11 atoms): from 15 s (48 k-points, light settings) to 53 s (48 k-points, spin-polarised, light settings) on 4 vCPUs (Intel Xeon), summing to 2.5 min.", "Our DFT code, r²SCAN+rVV10 relaxation, 2 runs (11 atoms): 5 s (150 k-points, 2 steps) and 19 s (4×4×4 k-mesh, 8 steps) on 16 vCPUs.", "Our DFT code, r²SCAN+rVV10 single point with band energies (11 atoms, 80 k-points, bands at 51 k-points): 12 s on 16 vCPUs (Intel Xeon).", "Our DFT code, r²SCAN+rVV10 single point with band energies (11 atoms, 80 k-points, bands at 3 k-points): 21 s on 4 vCPUs (Intel Xeon).", "Our DFT code, r²SCAN+rVV10+SOC single point with band energies (11 atoms, 48 k-points, bands at 7 k-points): 22 s on 16 vCPUs (Intel Xeon).", "Together these used 28 vCPU-minutes."]}}